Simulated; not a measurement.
{"formula": "La2FeO5", "space_group": "Pnma", "property": "magnetic moments under pressure", "method": {"name": "r²SCAN+U (U = 2.5 eV on Fe), from cells of slightly less and more volume with the shape and atoms relaxed, at 0 K", "program": "dft", "known_error": "In our tests of r²SCAN on three strongly magnetic metals, the net moment's fall with pressure was within 12% of the measured one in two of them, but three times too small in YFe₂, and in 29 crystals whose d ln m/d ln V was 1 or more, another meta-GGA found no magnetic order in half, and typically differed by a factor of two in the rest."}, "notes": ["The remaining notes are on the crystal's structure and ground state.", "r²SCAN+U can choose the wrong magnetic order, or give one to a crystal that really has none."], "caution": "Some of these results are doubtful; see the notes after them.", "structure": {"cell": {"a": 10.971, "b": 3.94, "c": 11.225}, "sites": [["La", "4c", 0.0762, 0.25, 0.2113], ["La", "4c", 0.1372, 0.25, 0.5644], ["Fe", "4c", 0.2121, 0.25, 0.8651], ["O", "4c", 0.0549, 0.25, 0.8077], ["O", "4c", 0.2106, 0.25, 0.0251], ["O", "4c", 0.245, 0.25, 0.3694], ["O", "4c", 0.2932, 0.25, 0.7235], ["O", "4c", 0.4817, 0.25, 0.0979]], "relaxed_in": "r²SCAN+U (U = 2.5 eV on Fe)", "starting_structure": "a calculated one from the Alexandria database"}, "values": {"log_moment_slope_with_log_volume": 0.2, "hydrostatic_bulk_modulus_GPa": 113}, "ground_state": {"method": "r²SCAN+U", "program": "dft", "energy_above_hull_meV_per_atom": 82, "magnetic_order": "ferromagnetic", "kind_of_order_is_decided_in_this_method": false}, "notes_on_the_results": {"notes": ["With 2% less and more volume (steps of 0.02 in ln V), and the shape and atoms relaxed, in the same magnetic order, the pressure changes by +2.35 and −2.18 GPa, which is a bulk modulus of 113 GPa. Each 1% of volume changes a by 0.36%, b by 0.18% and c by 0.46%.", "The integral of the spin density's size, which is 0.54 μB per atom, changes by −0.40% when squeezed and by +0.39% when stretched, so d ln m/d ln V is 0.20. The net moment doesn't change.", "Its elastic constants didn't settle whether the structure is mechanically stable, and these results are for it with its symmetry kept.", "The remaining notes are on the crystal's structure and ground state.", "The magnetic order is undecided, since the lowest states are too close to rank with confidence.", "The ground state's Fermi level lies about 1.7 eV below a gap of about 0.6 eV, with 4 holes between them for every 32 atoms.", "The crystal comes out as a metal with its U, which suits insulators: a U favours moments, and an order of charges or orbitals that would open a gap can be missed."]}, "run_times": {"this_property": ["r²SCAN+U relaxation in a fixed cell, 8 runs (32 atoms, 216 k-points, spin-polarised): from 2.2 min (4 steps) to 4.2 min (7 steps) on 16 vCPUs, summing to 23 min."]}}